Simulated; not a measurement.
{"material": "Ti₂Cu₃ on CdZnTe₂(001)", "family": "metallic compounds on III–V and II–VI semiconductors", "design": {"semiconductor": "CdZnTe2", "face": "(001)", "contact": "Ti2Cu3"}, "name": "Ti₂Cu₃ on CdZnTe₂(001)", "semiconductor": "CdZnTe2", "semiconductor_face": "(001)", "contact": "Ti2Cu3", "contact_structure": "relaxed from COD 1525232", "contact_space_group": "P4/nmm", "spin": "none, so any magnetic order is left out", "terminating_element": null, "segregated_element": null, "method": "Periodic cells of alternating semiconductor and contact, each with two interfaces and its own orientation of the contact, which takes the strain. The learned potential PET-MAD chose each cell's endings and arrangement. Our DFT code then relaxed all but the semiconductor's middle in r²SCAN (PAW, 480 eV). A barrier joins r²SCAN's Fermi level to the bulk's HSE06 band edges through the electrostatic potential in that middle, with spin–orbit coupling in the valence edge. It and the interface energy are means of the cell's two interfaces. The interface energy is against the bulk semiconductor and the strained contact, whose strain energy is the learned potential's, at the chemical potentials given, which are in the middle of any range that is left free, and against the pure element for any added atoms. That with no reservoir has each cell at the potentials that favour it least, of those that the two crystals allow with the difference between the two mixed elements held as given. A relaxation has settled once its forces are under 0.12 eV/Å and the next step promises under 0.03 eV, or once they are under 0.35 eV/Å and two steps have gained under 0.03 eV.", "check_against_measurements": {"summary": "This method failed its comparison with measurements on such contacts. Against 47 published barriers of cleanly laid contacts on III–V crystals, nearly all pure metals and two on an antimony-covered face, it was 0.30 eV off (root mean square), and 0.19 eV too low on average. The difference between two contacts on one crystal was 0.22 eV off, which is worse than the 0.17 eV of predicting none, though the difference between two semiconductors under one metal did beat that. These compounds, the ordered alloys and interface energies are unchecked. So these values are this method's, and aren't known to be a real contact's.", "properties": {}}, "notes": ["with one cell, the barrier is that of the arrangement found, and another search could give a different one", "every interface is clean and at 0 K; the search lets the outer 3 to 4 Å of each crystal mix, which for a reactive metal can take up most or all of the contact, as that may be only 11 Å thick", "the search is short and can miss the lowest arrangement, and the barriers have no image lowering or band bending", "the k-mesh is shifted to leave out the zone's centre, so states at a band's very edge aren't sampled; a negative barrier means that the Fermi level lies in the band, and its size is rough", "VASP supplied the band edges' small steps from the k-mesh to the true extrema, and the spin–orbit shift", "the two mixed elements' chemical potentials differ as the energies of formation of CdTe and ZnTe do, or as nearly as the contact allows", "CdZnTe₂ is an ordered crystal, which stands for the alloy with equal parts", "a parent compound's calculated gap is 0.2 to 0.4 eV too narrow, so this crystal's is probably narrower than the real alloy's", "the comparison with measurements above has no II–VI crystal; in a separate one, electron barriers on ZnS, ZnTe and CdTe were nearly 0.4 eV too low"], "caution": "Some of these results are doubtful; see the notes after them.", "electron_barrier_eV": 0.18, "hole_barrier_eV": 1.3, "hse06_band_gap_eV": 1.48, "interface_energy_J_per_m2": 0.34, "interface_energy_with_no_reservoir_J_per_m2": 0.83, "values_are": "means over the cells", "cells_without_a_result": 0, "barrier_standard_error_eV": 0.42, "barrier_standard_error_is": "from the difference between a cell's two interfaces", "chemical_potentials_against_the_elements_eV": {"Cd": -0.56, "Zn": -0.56, "Te": -0.56, "Ti": -0.16, "Cu": -0.11}, "cells": [{"contact_face": "(001)", "contact_strains_percent": [1.1, 1.1], "area_angstrom2": 39.9, "formula": "Cd8Cu24Te18Ti24Zn8", "electron_barrier_eV": 0.18, "hole_barrier_eV": 1.3, "interface_energy_J_per_m2": 0.34, "rough_electron_barriers_at_the_semiconductors_upper_and_lower_faces_from_the_field_in_its_middle_eV": [0.6, -0.24], "k_mesh": [4, 4, 1], "largest_force_eV_per_angstrom": 0.073, "relaxation_settled": true, "thickest_mixed_layer_angstrom": 0.0, "contact_atoms": 48, "contact_atoms_over_3.6_angstrom_from_the_semiconductors": 38, "structure_from_the_learned_potential": {"lattice_angstrom": [[4.468, 4.468, 0.0], [-4.468, 4.468, 0.0], [-2.281, 0.058, 44.613]], "species": ["Cu", "Cu", "Cu", "Cu", "Ti", "Ti", "Ti", "Ti", "Ti", "Ti", "Ti", "Ti", "Te", "Te", "Cd", "Cd", "Te", "Te", "Zn", "Zn", "Te", "Te", "Cd", "Cd", "Te", "Te", "Zn", "Zn", "Te", "Te", "Cd", "Cd", "Te", "Te", "Zn", "Zn", "Te", "Te", "Cd", "Cd", "Te", "Te", "Zn", "Te", "Te", "Zn", "Ti", "Ti", "Ti", "Ti", "Ti", "Ti", "Ti", "Ti", "Cu", "Cu", "Cu", "Cu", "Cu", "Cu", "Cu", "Cu", "Ti", "Ti", "Ti", "Ti", "Cu", "Cu", "Cu", "Cu", "Cu", "Cu", "Cu", "Cu", "Ti", "Ti", "Ti", "Ti", "Cu", "Cu", "Cu", "Cu"], "cartesian_positions_angstrom": [[2.227, 6.698, -17.95], [-2.235, 6.7, -17.951], [-0.003, 4.466, -17.948], [-0.006, 8.929, -17.948], [-2.239, 4.464, -16.588], [2.229, 4.464, -16.586], [-0.006, 2.228, -16.51], [-0.006, 6.696, -16.508], [-2.241, 6.696, -14.824], [-2.24, 2.232, -14.824], [-4.473, 4.465, -14.804], [-0.008, 4.464, -14.804], [2.225, 4.468, -12.877], [-2.243, 4.468, -12.873], [2.24, 6.701, -10.974], [-2.227, 6.704, -10.974], [0.005, 2.236, -9.309], [0.005, 6.704, -9.309], [0.002, 0.002, -7.809], [0.002, 4.471, -7.809], [2.234, 4.468, -6.376], [-2.234, 4.468, -6.376], [2.234, 2.234, -4.653], [2.234, 6.702, -4.653], [0.0, 6.702, -2.929], [0.0, 2.234, -2.929], [0.0, 0.0, -1.464], [0.0, 4.468, -1.464], [2.234, 4.468, 0.0], [-2.234, 4.468, 0.0], [2.234, 2.234, 1.724], [2.234, 6.702, 1.724], [0.0, 6.702, 3.447], [0.0, 2.234, 3.447], [0.0, 0.0, 4.912], [0.0, 4.468, 4.912], [2.234, 4.468, 6.376], [-2.234, 4.468, 6.376], [2.23, 2.23, 8.097], [2.29, 6.723, 8.103], [0.018, 1.962, 9.812], [0.004, 6.841, 9.904], [0.345, 4.381, 10.318], [2.157, 4.491, 12.435], [-2.286, 4.51, 12.822], [-0.054, 6.776, 12.823], [2.082, 2.393, 14.389], [2.278, 6.63, 14.386], [0.059, 4.42, 14.386], [4.305, 4.628, 14.391], [-0.049, 6.755, 15.959], [-2.288, 4.516, 15.967], [-0.052, 2.284, 16.152], [2.178, 4.516, 16.228], [-0.114, 4.567, 17.476], [-4.458, 4.475, 17.477], [-2.33, 2.345, 17.478], [-2.237, 6.69, 17.477], [-0.051, 2.288, 18.746], [-2.286, 4.519, 18.753], [2.182, 4.52, 18.762], [-0.051, 6.755, 18.739], [2.18, 6.756, 20.094], [4.417, 4.52, 20.092], [-0.055, 4.522, 20.092], [2.183, 2.285, 20.093], [-0.05, 2.288, 21.45], [-2.285, 4.521, 21.454], [2.183, 4.521, 21.451], [-0.051, 6.755, 21.451], [2.182, 6.756, 22.699], [4.417, 4.522, 22.697], [-0.052, 4.523, 22.697], [2.183, 2.288, 22.699], [-0.053, 2.289, 24.057], [-2.287, 4.522, 24.059], [2.181, 4.522, 24.058], [-0.053, 6.757, 24.058], [2.183, 6.756, 25.413], [4.416, 4.523, 25.397], [-0.051, 4.523, 25.397], [2.183, 2.288, 25.41]]}, "structure_relaxed_in_r2scan": {"lattice_angstrom": [[4.468, 4.468, 0.0], [-4.468, 4.468, 0.0], [-2.286, 0.059, 44.615]], "species": ["Cu", "Cu", "Cu", "Cu", "Ti", "Ti", "Ti", "Ti", "Ti", "Ti", "Ti", "Ti", "Te", "Te", "Cd", "Cd", "Te", "Te", "Zn", "Zn", "Te", "Te", "Cd", "Cd", "Te", "Te", "Zn", "Zn", "Te", "Te", "Cd", "Cd", "Te", "Te", "Zn", "Zn", "Te", "Te", "Cd", "Cd", "Te", "Te", "Zn", "Te", "Te", "Zn", "Ti", "Ti", "Ti", "Ti", "Ti", "Ti", "Ti", "Ti", "Cu", "Cu", "Cu", "Cu", "Cu", "Cu", "Cu", "Cu", "Ti", "Ti", "Ti", "Ti", "Cu", "Cu", "Cu", "Cu", "Cu", "Cu", "Cu", "Cu", "Ti", "Ti", "Ti", "Ti", "Cu", "Cu", "Cu", "Cu"], "cartesian_positions_angstrom": [[2.234, 6.698, -17.927], [-2.234, 6.699, -17.927], [0.0, 4.464, -17.925], [-0.0, 8.931, -17.925], [-2.234, 4.464, -16.548], [2.234, 4.464, -16.546], [0.0, 2.23, -16.513], [0.0, 6.698, -16.513], [-2.234, 6.697, -14.835], [-2.234, 2.232, -14.835], [-4.467, 4.465, -14.807], [-0.001, 4.464, -14.807], [2.233, 4.466, -12.87], [-2.234, 4.466, -12.866], [2.239, 6.699, -11.008], [-2.229, 6.701, -11.008], [0.004, 2.234, -9.3], [0.004, 6.702, -9.3], [0.0, 0.0, -7.83], [0.0, 4.468, -7.83], [2.234, 4.468, -6.376], [-2.234, 4.468, -6.376], [2.234, 2.234, -4.653], [2.234, 6.702, -4.653], [0.0, 6.702, -2.929], [0.0, 2.234, -2.929], [0.0, 0.0, -1.464], [0.0, 4.468, -1.464], [2.234, 4.468, 0.0], [-2.234, 4.468, 0.0], [2.234, 2.234, 1.724], [2.234, 6.702, 1.724], [0.0, 6.702, 3.447], [0.0, 2.234, 3.447], [0.0, 0.0, 4.912], [0.0, 4.468, 4.912], [2.234, 4.468, 6.376], [-2.234, 4.468, 6.376], [2.193, 2.225, 8.104], [2.3, 6.726, 8.112], [0.005, 1.942, 9.819], [-0.007, 6.805, 9.853], [0.393, 4.354, 10.308], [2.152, 4.514, 12.381], [-2.278, 4.524, 12.804], [-0.046, 6.78, 12.72], [2.095, 2.414, 14.407], [2.264, 6.632, 14.407], [0.073, 4.445, 14.412], [4.293, 4.618, 14.406], [-0.054, 6.763, 16.043], [-2.286, 4.523, 15.987], [-0.055, 2.292, 16.157], [2.182, 4.525, 16.214], [-0.104, 4.559, 17.484], [-4.467, 4.496, 17.485], [-2.319, 2.341, 17.483], [-2.256, 6.704, 17.483], [-0.053, 2.292, 18.758], [-2.285, 4.522, 18.739], [2.182, 4.522, 18.767], [-0.053, 6.76, 18.745], [2.18, 6.76, 20.086], [4.419, 4.523, 20.09], [-0.055, 4.526, 20.09], [2.183, 2.285, 20.087], [-0.052, 2.291, 21.476], [-2.286, 4.522, 21.472], [2.182, 4.522, 21.476], [-0.052, 6.758, 21.473], [2.182, 6.755, 22.7], [4.416, 4.524, 22.701], [-0.052, 4.524, 22.702], [2.182, 2.288, 22.701], [-0.052, 2.29, 24.09], [-2.286, 4.522, 24.087], [2.182, 4.522, 24.088], [-0.052, 6.757, 24.089], [2.182, 6.756, 25.427], [4.416, 4.523, 25.424], [-0.052, 4.523, 25.424], [2.183, 2.288, 25.427]]}}], "notes_on_the_results": {"notes": ["in cell 1 the two interfaces together are rich in the semiconductor's anions, as the search could choose among a face's endings and add atoms; a real contact with fewer to draw on could have another barrier", "at electron barriers under 0.16 eV the Fermi level is inside r²SCAN's own conduction band, whose electrons may hold the barrier up", "the search could add or remove atoms at the chemical potentials given, as if from a reservoir, and the interface energy includes what that gained; had the two crystals been their only source, with pure elements left over or the alloy's proportions shifted, the same cells would give 0.83 J/m², or less if those elements reacted in turn", "along (001) this ordered alloy is a stack of pure planes, and the search tried only three of each face's four endings, so which parent compound's layer meets the contact, and a surplus of up to a plane, may come from that limit or from only a slight preference"]}, "run_times": ["structure search with the learned potential PET-MAD (82 atoms): 605 s on 16 vCPUs (AMD EPYC).", "r²SCAN relaxation in our DFT code (82 atoms): 67 s on 16 vCPUs (AMD EPYC).", "r²SCAN single point in our DFT code (82 atoms): 796 s on 16 vCPUs (AMD EPYC)."]}